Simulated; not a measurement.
{"title": "Selective deposition: binding and first reactions of SiMe₂(C₂H₄CF₃)(NMe₂) [(dimethylamino)dimethyl(3,3,3-trifluoropropyl)silane] on bare Mo(110)", "notation": "A star marks what is bound to the surface. Me is methyl, C₂H₄CF₃ is 3,3,3-trifluoropropyl and NMe₂ is dimethylamido.", "series": [{"series": "Selective deposition: SiMe₂(C₂H₄CF₃)(NMe₂) [(dimethylamino)dimethyl(3,3,3-trifluoropropyl)silane] on each surface", "what_changes": "the surface"}, {"series": "Selective deposition: each inhibitor on bare Mo(110)", "what_changes": "the inhibitor"}], "method": {"slab": "The slab was cut from the bulk crystal, with 4 atomic layers. The lowest 2 are held at the bulk's places. For this record DFT relaxed all but the 32 held atoms of the slab's 64 (Mo₆₄), in a periodic cell of 10.89 by 10.89 Å at 109° (1.12 nm²) that is 30 Å high.", "dft": "Plane-wave PAW DFT, with a cutoff of 570 eV (around which the plane waves fade out), a 3×3 mesh of k-points centred on Γ, Gaussian smearing of 0.2 eV and a dipole correction. Each gas is one molecule in a box, at the same cutoff. Structures were converged on r²SCAN+rVV10's own forces, to 0.03 eV/Å unless a doubt says otherwise, by our optimiser, in which a learned potential only chooses the next point. Each energy is then a single point with a search for lower electronic states, magnetic ones included. The values in optB88-vdW, rev-vdW-DF2 and RPBE are such single points on r²SCAN+rVV10's structures, and not those methods' own minima or saddles. RPBE has no dispersion term, so can put a state that dispersion binds, as it does a large adsorbed molecule, far too high.", "search_for_poses": "Poses of the whole molecule were proposed by the learned potential PET-MAD-S 1.6.0 and another learned potential, from 240 starts and by brief heating. DFT relaxed 7 of the lowest. The bound state is the lowest that stayed whole, of those and of the reactions' own starts, and a lower one may exist.", "search_for_reactions": "The sorts of reaction were chosen by rule, from the molecule's groups and the face's sites. Each was searched with the potential PET-MAD (PET-MAD-S 1.6, learned from r²SCAN without spin), with D3(BJ) added, from many docked starts at a few sites of each kind and from the lowest poses, by climbing from half-made bonds and by driving them. DFT followed the likeliest paths of the likeliest sorts, going by their tops and by how firmly their products are held. A product is its own path's, where one was joined, and a lower one may lie at another site. A saddle has a negative curvature in DFT, and was followed down on both sides. No barrier was searched for between the gas, the bound state and a path's own start. A lower path, or another reaction altogether, may exist.", "warnings": "The optimiser's points go through the program's interface for dynamics, which can warn of a trajectory's energy whenever the search jumps to an unrelated structure. A real change of electronic state at a given structure shows against its single point, and is then listed as a doubt.", "states": "All of these are r²SCAN+rVV10's, unless a key names another method. An atom's number is its place in the cell, and a bonded neighbour is any atom within about 1.3 times the sum of the covalent radii, which at a saddle can be a mere contact. Energies count from the surface before the step, with any arriving gas far away. An imaginary wavenumber is from DFT's curvature along a direction that the optimiser's model gave, so its size is a lower limit. Where a molecule has no bound empty level, its LUMO is a state of its box. A d band's centre is taken from 10 eV below the Fermi level to 5 eV above. The dipole is the whole cell's, and is positive where its positive end is on top. Lists of vibrations hold the other atoms still, and so can give a smaller imaginary one. Positions are those of the molecule and the atoms that hold it, with the vacuum along +z."}, "known_errors": ["This method's transition states missed our check against measurements: r²SCAN+rVV10 put 18 of 19, mostly of small molecules on silicon and metals, lower against the gas than experiments do, and was off by 0.38 eV on average (76% of their mean size, or 3.7 decades in a rate at 250 °C), and rev-vdW-DF2 by 0.30 eV (59%). A second check judged r²SCAN+rVV10's mean errors by pass marks that we fixed beforehand. Its measurements are mostly of small molecules, and its desorptions mostly of weakly bound ones, near 200 K. The 55 free-energy barriers to desorption from metals were 22% off, mostly too high, which passes, but is no better than guessing one value for all (rev-vdW-DF2 was 30% off, mostly too low, and misses). Without Au and Ag r²SCAN+rVV10's error is 32%, which would miss. The 31 on bare oxides and graphite were 18% off, which passes (rev-vdW-DF2 was 29% off, and misses). The 20 prefactors of desorption were 1.5 decades off, mostly too high, which only just passes, but is no better than guessing one value for all. The 16 free-energy barriers to a first reaction on metals were 26% off, mostly too low, which misses (rev-vdW-DF2 was 26% off, mostly too low, and misses). The 14 free-energy barriers to a layer's decomposition on metals were 51% off, mostly too high, which misses, and is no better than guessing one value for all (rev-vdW-DF2 was 50% off, and misses). The worst was four times too high, in a perfect layer that left its fragments no free site, and 3 more layers gave no value. The 10 chances that a precursor reacts at a collision were 4.2 decades off, too high in 8, which misses, and is no better than guessing one value for all (rev-vdW-DF2 was 4.0 decades off, too high in 8, and misses). About half of those references are our estimates from the dose that saturates a face, whereas the calculation is for its best site. The 12 chances that H₂ or CH₄ reacts at a collision with a metal were 1.6 decades off, too high in 12, which passes (rev-vdW-DF2 was 1.0 decades off, too high in 10, and passes). The 43 full layers' densities were 27% off, which misses. On metals the outcome was right for 42 of 43 molecules that react on heating, and 18 of 27 that leave whole, which misses. Another 5 of its slowest cases hadn't ended. No rate was checked for a precursor of Mo, Ru or Hf, on a native oxide, or for any precursor on a layer.", "In r²SCAN+rVV10, 39 bound states moved by 0.02 eV on average (1% of the binding), and by 0.2 eV at most. The tops of 34 fastest reactions moved by 0.11 eV (11% of the barrier): four were lower by 0.1 to 0.5 eV, and three were higher, the worst by 0.8 and 1.2 eV. Once a slower reaction's top fell by 0.5 eV, which made it the fastest. Both searches share their potentials and their rules for sites, so they can miss the same path.", "Outside the rates, energies are electronic ones, extrapolated to no smearing, with no zero-point, thermal or entropy terms and no spin–orbit coupling. They hold for this slab and coverage, and the slab's size wasn't varied for this case.", "The face is one ideal slab, without steps, defects or impurities other than any that its description names, and it carries one such molecule in each cell.", "These are calculated steps on ideal slabs, and no forecast of whether or where a film grows, even where the methods agree. A rule that we built on such steps called 22 of 50 published cases of selective deposition rightly (44%), where always saying “no selectivity” gets 25."], "binding": {"value": {"quantity": "adsorption energy, which is negative where it binds. With its sign turned it's the barrier to desorption, if none lies in the way of adsorption", "eV": {"r²SCAN+rVV10": -1.48, "optB88-vdW": -1.33, "rev-vdW-DF2": -1.21, "RPBE": 0.7}, "agreement": "The slab's 3 methods with dispersion agree on the sign, and span 0.27 eV, or 18% of r²SCAN+rVV10's value. RPBE, without dispersion, has the opposite sign to r²SCAN+rVV10."}, "relaxed_poses_above_the_lowest_in_r²SCAN+rVV10_eV": "0.00, 0.00, 0.02, 0.05, 0.05, 0.08, 0.55. These are the relaxations' own energies, before any search for a lower magnetic state.", "held_by": "1 bond between its N and the face's Mo", "shortest_distances_Å": {"its N to the face's Mo": 2.45}, "its_most_stretched_bond": "Si–N, by 5%", "states": {"the surface alone": {"bonded_neighbours_Å": {"Mo49": "10 Mo at 2.65 to 3.15", "Mo53": "10 Mo at 2.65 to 3.14"}, "bader_charges_e": {"Mo49": -0.07, "Mo53": -0.07}, "work_function_eV": 4.74, "d_band_centres_from_the_fermi_level_eV": {"Mo49": -0.34, "Mo53": -0.34}, "dipole_e_Å": 0.08}, "the free molecule": {"bonded_neighbours_Å": {"Si65": "N85 1.73, C70 1.87, C66 1.87, C79 1.88", "H73": "C70 1.09", "N85": "C86 1.45, C84 1.45, Si65 1.73"}, "bader_charges_e": {"Si65": 3.01, "H73": 0.0, "N85": -1.52}, "homo_lumo_gap_eV": {"r²SCAN+rVV10": 4.96}}, "the bound molecule": {"bonded_neighbours_Å": {"Mo49": "N85 2.45, 10 Mo at 2.71 to 3.19", "Mo53": "10 Mo at 2.67 to 3.17", "Si65": "N85 1.82, C70 1.86, C66 1.87, C79 1.88", "H73": "C70 1.11", "N85": "C84 1.48, C86 1.48, Si65 1.82, Mo49 2.45"}, "bader_charges_e": {"Mo49": 0.16, "Mo53": 0.0, "Si65": 2.97, "H73": -0.02, "N85": -1.45, "sum over the atoms from the gas": -0.18}, "work_function_eV": 3.46, "dipole_e_Å": 0.86}}, "vibrations": {"method": "r²SCAN+rVV10, harmonic, with imaginary wavenumbers written as negative", "moving_atoms": "C7H16F3NSi", "zero_point_energy_less_the_reactants_eV": -0.03, "wavenumbers_per_cm": [3109, 3092, 3090, 3088, 3067, 3059, 3029, 3021, 3018, 2993, 2992, 2978, 2887, 2859, 2804, 2786, 1506, 1491, 1469, 1455, 1453, 1446, 1445, 1429, 1423, 1411, 1398, 1383, 1372, 1323, 1277, 1248, 1242, 1224, 1209, 1190, 1140, 1110, 1104, 1072, 1045, 1031, 1016, 901, 887, 840, 834, 799, 765, 749, 740, 691, 659, 643, 633, 587, 548, 529, 449, 404, 377, 363, 358, 341, 322, 280, 257, 249, 231, 218, 197, 183, 173, 155, 132, 123, 87, 81, 78, 52, 44, 38, 30, 19]}, "positions_Å": "Mo49 3.63 5.12 12.72; Mo53 6.35 5.15 12.62; Si65 4.63 4.61 16.14; C66 4.38 5.13 17.93; H67 4.63 6.18 18.10; H68 5.05 4.53 18.55; H69 3.37 4.96 18.30; C70 6.31 5.22 15.63; H71 6.32 6.27 15.33; H72 7.01 5.13 16.47; H73 6.76 4.60 14.83; F74 4.90 0.36 17.81; C75 5.65 0.59 16.71; F76 6.84 -0.01 16.92; F77 5.06 -0.08 15.70; C78 5.81 2.06 16.42; C79 4.48 2.74 16.08; H80 6.29 2.49 17.30; H81 6.51 2.14 15.58; H82 4.12 2.38 15.11; H83 3.71 2.44 16.80; C84 2.01 4.79 15.52; N85 3.32 5.38 15.14; C86 3.25 6.82 15.47; H87 1.99 3.72 15.30; H88 1.79 4.94 16.59; H89 1.20 5.29 14.97; H90 2.96 6.99 16.51; H91 2.45 7.30 14.86; H92 4.20 7.32 15.27"}, "reactions": [{"sort": "scission of one of its C–H bonds", "equation": "SiMe₂(C₂H₄CF₃)(NMe₂) → C₇H₁₅F₃NSi* + H*, by C–H scission", "reacting_bonds": {"where_the_path's_search_began": "at a C bonded to three H and one Si, over one Mo atom", "bonds_to_break": ["C70–H71"], "pairs_that_the_search_drew_together": ["H71–Mo58", "C70–Mo58"]}, "outcome": "One saddle was found on the path.", "values": [{"quantity": "barrier, from the bound molecule to the highest saddle", "eV": {"r²SCAN+rVV10": 0.45, "optB88-vdW": 0.51, "rev-vdW-DF2": 0.43, "RPBE": 0.64}, "agreement": "The slab's 3 methods with dispersion span 0.08 eV, or 18% of r²SCAN+rVV10's value."}, {"quantity": "energy of the highest saddle, from the reactants apart", "eV": {"r²SCAN+rVV10": -1.03, "optB88-vdW": -0.82, "rev-vdW-DF2": -0.78, "RPBE": 1.34}, "agreement": "The slab's 3 methods with dispersion agree on the sign, and span 0.25 eV, or 24% of r²SCAN+rVV10's value. RPBE, without dispersion, has the opposite sign to r²SCAN+rVV10."}, {"quantity": "reaction energy with all the products on the surface, from the reactants apart", "eV": {"r²SCAN+rVV10": -2.33, "optB88-vdW": -2.01, "rev-vdW-DF2": -2.0, "RPBE": 0.07}, "agreement": "The slab's 3 methods with dispersion agree on the sign, and span 0.33 eV, or 14% of r²SCAN+rVV10's value. RPBE, without dispersion, has the opposite sign to r²SCAN+rVV10."}], "states": [{"state": "the path's start", "is": "a minimum", "energy_eV": -1.48, "lengths_Å": {"C70–H71": 1.11, "H71–Mo58": 2.3, "C70–Mo58": 3.0}, "bonded_neighbours_Å": {"Mo58": "10 Mo at 2.67 to 3.17", "C70": "H72 1.09, H73 1.10, H71 1.11, Si65 1.86", "H71": "C70 1.11"}, "bader_charges_e": {"Mo58": 0.0, "C70": -0.82, "H71": -0.02, "sum over the atoms from the gas": -0.18}, "work_function_eV": 3.46, "dipole_e_Å": 0.86, "other_bonds_since_the_reactants": "Mo62–N85 formed"}, {"state": "the saddle", "is": "a saddle", "energy_eV": -1.03, "lengths_Å": {"C70–H71": 1.48, "H71–Mo58": 1.84, "C70–Mo58": 2.39}, "imaginary_wavenumber_per_cm": 1072, "bonded_neighbours_Å": {"Mo58": "H71 1.84, C70 2.39, 10 Mo at 2.68 to 3.18", "C70": "H72 1.09, H73 1.10, Si65 1.85, Mo58 2.39", "H71": "Mo58 1.84"}, "bader_charges_e": {"Mo58": 0.23, "C70": -1.03, "H71": -0.17, "sum over the atoms from the gas": -0.54}, "work_function_eV": 3.56, "dipole_e_Å": 0.79, "other_bonds_since_the_reactants": "Mo62–N85 formed"}, {"state": "the path's end", "is": "a minimum", "energy_eV": -2.33, "lengths_Å": {"C70–H71": 2.9, "H71–Mo58": 1.92, "C70–Mo58": 2.32}, "bonded_neighbours_Å": {"Mo58": "H71 1.92, C70 2.32, 10 Mo at 2.66 to 3.19", "C70": "H73 1.11, H72 1.14, Si65 1.88, Mo57 2.32, Mo58 2.32", "H71": "Mo58 1.92, Mo54 2.00, Mo59 2.01"}, "bader_charges_e": {"Mo58": 0.34, "C70": -1.25, "H71": -0.49, "sum over the atoms from the gas": -1.12}, "work_function_eV": 3.79, "dipole_e_Å": 0.65, "other_bonds_since_the_reactants": "Mo54–H71, Mo57–C70, Mo57–H72, Mo59–H71 and Mo62–N85 formed"}], "vibrations_at_its_top": {"method": "r²SCAN+rVV10, harmonic, with imaginary wavenumbers written as negative", "moving_atoms": "C7H16F3NSi", "zero_point_energy_less_the_reactants_eV": -0.18, "wavenumbers_per_cm": [3106, 3095, 3088, 3066, 3060, 3049, 3024, 3015, 2995, 2994, 2973, 2967, 2930, 2846, 2843, 1647, 1496, 1481, 1460, 1453, 1447, 1441, 1432, 1422, 1419, 1391, 1372, 1357, 1319, 1271, 1246, 1226, 1211, 1184, 1150, 1110, 1105, 1081, 1039, 1031, 1024, 1016, 923, 900, 881, 832, 804, 774, 741, 708, 688, 662, 633, 601, 565, 547, 528, 469, 450, 405, 374, 366, 361, 332, 322, 303, 270, 253, 227, 223, 200, 190, 172, 158, 148, 126, 97, 84, 67, 51, 46, 32, 23, -1074]}, "positions_Å": {"the saddle": "Mo58 -2.68 7.68 12.70; Mo62 -0.01 7.71 12.73; Si65 -1.36 8.30 15.83; C66 -1.41 7.77 17.63; H67 -2.18 8.35 18.15; H68 -0.47 7.93 18.16; H69 -1.68 6.71 17.74; C70 -2.98 7.79 15.08; H71 -3.78 8.40 13.99; H72 -3.20 6.73 15.23; H73 -3.72 8.32 15.68; F74 -1.46 12.49 17.70; C75 -2.19 12.34 16.58; F76 -3.36 12.99 16.78; F77 -1.54 13.02 15.60; C78 -2.42 10.90 16.23; C79 -1.12 10.17 15.88; H80 -2.93 10.45 17.09; H81 -3.12 10.89 15.39; H82 -0.70 10.61 14.96; H83 -0.36 10.37 16.65; C84 1.34 8.12 15.62; N85 0.10 7.51 15.09; C86 0.12 6.08 15.47; H87 2.21 7.60 15.20; H88 1.40 9.17 15.35; H89 1.39 8.01 16.71; H90 -0.81 5.58 15.21; H91 0.31 5.96 16.54; H92 0.96 5.57 14.95", "the path's end": "Mo54 -5.52 7.74 12.59; Mo57 -1.78 5.08 12.58; Mo58 -2.72 7.64 12.64; Mo59 -3.65 10.27 12.59; Mo62 -0.04 7.71 12.74; Si65 -1.85 7.17 15.70; C66 -1.76 6.15 17.27; H67 -2.77 6.00 17.65; H68 -1.18 6.64 18.06; H69 -1.33 5.16 17.10; C70 -2.74 6.13 14.41; H71 -4.05 8.60 13.64; H72 -2.14 5.17 14.59; H73 -3.74 5.87 14.83; F74 -4.33 10.30 18.12; C75 -4.88 9.79 17.00; F76 -6.18 9.56 17.27; F77 -4.83 10.76 16.06; C78 -4.18 8.53 16.55; C79 -2.71 8.77 16.21; H80 -4.30 7.81 17.36; H81 -4.74 8.16 15.69; H82 -2.63 9.53 15.43; H83 -2.19 9.15 17.09; C84 0.37 8.74 15.80; N85 -0.14 7.51 15.14; C86 0.76 6.41 15.57; H87 1.41 8.90 15.50; H88 -0.21 9.61 15.48; H89 0.33 8.65 16.89; H90 0.42 5.45 15.16; H91 0.79 6.31 16.66; H92 1.77 6.60 15.21"}}, {"sort": "scission of its Si–NMe₂ bond", "equation": "SiMe₂(C₂H₄CF₃)(NMe₂) → SiMe₂(C₂H₄CF₃)* + NMe₂*", "reacting_bonds": {"where_the_product's_search_began": "with only the ligand brought to a Mo atom bonded to ten Mo", "bonds_to_break": ["Si65–N85"], "pairs_that_the_search_drew_together": ["N85–Mo50"]}, "outcome": "No path for this step was found, so the barrier is unknown. The search ended thus: “It reacted in another way first.” The product is the lowest that a separate search with the potential found, relaxed by DFT.", "doubts": ["Some of these results are doubtful; see the notes after them."], "values": [{"quantity": "reaction energy with all the products on the surface, from the reactants apart", "eV": {"r²SCAN+rVV10": -2.57, "optB88-vdW": -2.24, "rev-vdW-DF2": -2.28, "RPBE": -0.22}, "agreement": "The slab's 3 methods with dispersion agree on the sign, and span 0.33 eV, or 13% of r²SCAN+rVV10's value. RPBE, without dispersion, has the same sign as r²SCAN+rVV10."}], "states": [{"state": "the surface after the step", "is": "a minimum", "energy_eV": -2.57, "lengths_Å": {"Si65–N85": 5.3, "N85–Mo50": 2.2}, "bonded_neighbours_Å": {"Mo50": "N85 2.20, 10 Mo at 2.67 to 3.19", "Si65": "C79 1.92, C66 1.92, C70 1.93, Mo49 2.62, Mo52 2.76, Mo53 2.77", "N85": "C86 1.47, C84 1.47, Mo50 2.20, Mo51 2.21"}, "bader_charges_e": {"Mo50": 0.25, "Si65": 1.78, "N85": -1.18, "sum over the atoms from the gas": -1.04}, "work_function_eV": 4.17, "dipole_e_Å": 0.41, "other_bonds_since_the_reactants": "Mo49–Si65, Mo51–N85, Mo52–Si65, Mo52–C70, Mo52–H71, Mo53–Si65, Mo53–C66 and Mo53–H67 formed"}], "notes_on_the_results": {"doubts": ["In the surface after the step the molecule comes within 2.5 Å of its periodic image, so the values are those of a crowded layer."]}}], "rates": {"about": "Rates are by transition-state theory, from each named method's energies on r²SCAN+rVV10's structures, with a value for each temperature. The spread is the range of the methods' logarithms. rev-vdW-DF2 and optB88-vdW are close kin, so their agreement shows little. Gases are ideal, with their translation, rigid rotation, symmetry number and spin. Calculated vibrations are r²SCAN+rVV10's harmonic ones, of the whole molecule and of the surface's light atoms that it engages. A small imaginary one counts as real, and any under 50 cm⁻¹ is raised to that. Estimated vibrations come from a rule of ours, which turns a gas's rigid motions into soft vibrations and is fitted to calculated ones, so their prefactors are only typical ones. On 919 calculated states, most of them outside that fit, it misses the free energy's thermal part by 12% on average (about 13-fold in a rate at 280 °C), and by far more with bulky ligands, so it's shifted to match a like calculated state where there is one. Every site is taken to cover 0.2 nm², to match the calculated one, to ignore its neighbours and to trap each molecule that strikes it while it's empty. Desorption follows from that by detailed balance. “At once” marks a constant over kT/h, about 10¹³ s⁻¹, where this theory fails and no spread is given. A reaction's rate is how fast an unreacted site is converted for good, if that were its only reaction. A product can fall back until its by-product leaves, or until a further step uses it up, which is assumed to take a second. Only the time that a site spends unreacted is counted, so a rate can exceed that step's. An H atom that splits off an arriving molecule on a metal is assumed not to return. The rate includes the wait for a molecule, so it can't exceed the collisions, and methods that all reach that limit may still differ on the barrier. Tunnelling, other conformers and a weakly bound molecule's free gliding are left out, so the spread isn't the whole error. These are single steps on an ideal face, and not rates of growth.", "celsius": [150, 250, 350, 450], "gas_pressure_Pa": 10, "log10_collisions_with_a_site_per_second": [4.3, 4.2, 4.2, 4.1], "the_whole_molecule": {"vibrations": "calculated", "entropy_of_adsorption_J_per_mol_K_at_250_C_and_1_bar": -227, "desorption": {"log10_prefactor_per_second_at_250_C": 19.9, "arrhenius_activation_energy_eV_at_250_C": {"r²SCAN+rVV10": 1.45, "rev-vdW-DF2": 1.18, "optB88-vdW": 1.3}, "log10_rate_constant_per_second": {"r²SCAN+rVV10": [2.5, 5.9, 8.1, 9.7], "rev-vdW-DF2": [5.8, 8.5, 10.3, 11.6], "optB88-vdW": [4.3, 7.3, 9.3, 10.7], "spread": [3.3, 2.6, 2.2, 1.9]}}, "log10_share_of_sites_taken_if_it_did_not_react": {"r²SCAN+rVV10": [0.0, -1.7, -3.9, -5.5], "rev-vdW-DF2": [-1.5, -4.3, -6.1, -7.4], "optB88-vdW": [-0.3, -3.1, -5.2, -6.6], "spread": [1.5, 2.6, 2.2, 1.9]}}, "reactions": [{"equation": "SiMe₂(C₂H₄CF₃)(NMe₂) → C₇H₁₅F₃NSi* + H*, by C–H scission", "note": "By r²SCAN+rVV10 at 350 °C its H could return within a second, so its rate holds only if that H is carried off.", "vibrations": "calculated", "over_its_transition_state_from_the_bound_molecule": {"log10_prefactor_per_second_at_250_C": 12.5, "arrhenius_activation_energy_eV_at_250_C": {"r²SCAN+rVV10": 0.32, "rev-vdW-DF2": 0.31, "optB88-vdW": 0.38}, "log10_rate_constant_per_second": {"r²SCAN+rVV10": [8.6, 9.3, 9.8, 10.2], "rev-vdW-DF2": [8.8, 9.5, 10.0, 10.3], "optB88-vdW": [7.9, 8.8, 9.4, 9.8], "spread": [0.9, 0.7, 0.6, 0.5]}}, "log10_reverse_rate_constant_per_second": {"r²SCAN+rVV10": [-1.6, 1.4, 3.4, 4.8], "rev-vdW-DF2": [-0.7, 2.1, 4.0, 5.4], "optB88-vdW": [-0.3, 2.4, 4.3, 5.6], "spread": [1.3, 1.0, 0.9, 0.8]}, "log10_chance_that_a_colliding_molecule_reacts_before_it_leaves": {"r²SCAN+rVV10": [0.0, 0.0, 0.0, -0.1], "rev-vdW-DF2": [0.0, 0.0, -0.5, -1.3], "optB88-vdW": [0.0, 0.0, -0.3, -1.0], "spread": [0.0, 0.0, 0.5, 1.2]}, "log10_rate_per_site_per_second_if_it_were_the_only_reaction": {"r²SCAN+rVV10": [4.3, 4.2, 4.2, 4.0], "rev-vdW-DF2": [4.3, 4.2, 3.7, 2.9], "optB88-vdW": [4.3, 4.2, 3.9, 3.2], "spread": [0.0, 0.0, 0.5, 1.1]}}, {"equation": "SiMe₂(C₂H₄CF₃)(NMe₂) → SiMe₂(C₂H₄CF₃)* + NMe₂*", "note": "No path was found, so it has no rate."}]}, "run_times": ["placing of the adsorbate's starts, by geometry alone: 5 s on 4 vCPUs (AMD EPYC).", "relaxations with a learned potential, and not DFT, 2 runs (92 atoms): 2 to 29 s each on one shared H100.", "anneals by molecular dynamics, and relaxations with a learned potential, and not DFT, 3 runs (92 atoms): 35 to 102 s each on one shared H100.", "search for poses with the learned potential PET-MAD-S 1.6.0 and D3 (92 atoms): 1,861 s on 16 vCPUs (AMD EPYC).", "r²SCAN+rVV10 relaxation, with the learned potential PET-MAD choosing the steps, 11 runs (64 to 92 atoms): 144 to 1,332 s each on 16 vCPUs (AMD EPYC, Intel Xeon).", "r²SCAN+rVV10 single point, with a search for lower electronic states, 10 runs (64 to 92 atoms): 904 to 2,845 s each on 16 vCPUs (AMD EPYC, Intel Xeon).", "r²SCAN+rVV10 relaxation of a molecule in the DFT code, with the learned potential PET-MAD choosing the steps (28 atoms): 38 s on 16 vCPUs (AMD EPYC).", "r²SCAN+rVV10 single point of a molecule in the DFT code, with a search for lower electronic states (28 atoms): 46 s on 16 vCPUs (AMD EPYC).", "search for the step's paths with the learned potential PET-MAD and D3(BJ), 2 runs (92 atoms): 1,924 to 5,176 s each on 16 vCPUs (AMD EPYC).", "r²SCAN+rVV10 search for saddles and their ends in the DFT code, with the learned potential PET-MAD choosing the steps, 2 runs (92 atoms): 3,136 to 13,461 s each on 32 vCPUs (AMD EPYC, Intel Xeon).", "rev-vdW-DF2 single point of a molecule in the DFT code, with a search for lower electronic states (28 atoms): 48 s on 16 vCPUs (Intel Xeon).", "optB88-vdW single point of a molecule in the DFT code, with a search for lower electronic states (28 atoms): 66 s on 16 vCPUs (AMD EPYC).", "RPBE single point of a molecule in the DFT code, with a search for lower electronic states (28 atoms): 12 s on 16 vCPUs (AMD EPYC).", "rev-vdW-DF2 single point, with a search for lower electronic states, 3 runs (64 to 92 atoms): 456 to 822 s each on 16 vCPUs (AMD EPYC, Intel Xeon).", "optB88-vdW single point, with a search for lower electronic states, 3 runs (64 to 92 atoms): 553 to 1,194 s each on 16 vCPUs (AMD EPYC, Intel Xeon).", "RPBE single point, with a search for lower electronic states, 3 runs (64 to 92 atoms): 452 to 2,108 s each on 16 vCPUs (AMD EPYC, Intel Xeon).", "rev-vdW-DF2 single points on 3 structures in the DFT code, with a search for lower electronic states (92 atoms): 3,035 s on 16 vCPUs (Intel Xeon).", "optB88-vdW single points on 3 structures in the DFT code, with a search for lower electronic states (92 atoms): 3,054 s on 16 vCPUs (Intel Xeon).", "RPBE single points on 3 structures in the DFT code, with a search for lower electronic states (92 atoms): 1,549 s on 16 vCPUs (Intel Xeon).", "search for the lowest product with the learned potential PET-MAD and D3(BJ) (92 atoms): 568 s on 16 vCPUs (Intel Xeon).", "r²SCAN+rVV10 search near a path's top in the DFT code, with the learned potential PET-MAD choosing the steps, 2 runs (92 atoms): 1,019 to 1,822 s each on 16 vCPUs (AMD EPYC, Intel Xeon).", "r²SCAN+rVV10 force constants by finite differences in the DFT code, 7 runs (28 to 92 atoms): 1,976 to 9,898 s each on 16 vCPUs (AMD EPYC, Intel Xeon)."]}